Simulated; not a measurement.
{"formula": "Fr2NaYbCl6", "space_group": "Fm-3m", "property": "orbital make-up of the electronic states", "method": {"name": "r²SCAN+rVV10, with Löwdin's projections of the states", "program": "our DFT code", "known_error": "In our tests on 61 crystals, our DFT code and VASP agreed within 0.05 eV on a centre and 1 point on a share nine times in ten, but another choice of orbitals often changes a share by 10 to 60% of itself, and typically moves a centre by 0.1 eV, or by 0.3 for an early metal's d and 0.7 for a metal's p."}, "notes": ["Our DFT code projects the states on free atoms' orbitals, made orthogonal by Löwdin's method, and our own script averages over energy, so counts and shares are approximate.", "A shell's centre is the mean energy of the middle 80% of its filled states, over all its element's atoms, and its marks are the means around their 10% and 90% points. Its count includes its share of the bonds, so a formally empty shell has one too.", "Energies are from the valence-band top, and states are counted down to −12 eV, or −17 for Yb 5d and Cl 3p. A shell may have gaps between its marks, so its centre is a mean and needn't be a level. Weight in a distant band can pull a mark far out, and the centre too.", "The shares of the highest filled and the lowest empty state are means over any states that are degenerate with them. Those within 0.3 eV can differ, since a flatter band nearby can outweigh that state.", "The rest of the states lies in shells that aren't named, such as most elements' outer s, or in no orbital, as between the atoms. Most metals' empty p shells aren't projected on, so their neighbours' counts and shares take in part of that weight.", "The d shell of Yb is wide enough to take in part of the neighbours' states, so its weight in the filled states can be too high.", "These states are calculated without spin–orbit coupling, which would split Yb 4f.", "The remaining notes are on the crystal's structure and ground state.", "Nearly all the compounds of Fr from which the hull is built are copies of like elements' compounds, so a missing competing phase is likelier than usual.", "r²SCAN binds trivalent Yb too weakly, by about 0.6 eV for each Yb atom beyond its usual error, and divalent YbCl₂ by 0.4, in our tests against measurement. It also puts Yb's filled 4f levels too high, which narrows the gap of a compound of divalent Yb or closes it.", "Beside the open 4f shell of trivalent Ce, Eu or Yb, the gap in r²SCAN+rVV10 usually opens at the 4f levels, and was 4 to 8 times too narrow in our tests on five oxides.", "r²SCAN+rVV10 can choose the wrong magnetic order, or give one to a crystal that really has none."], "caution": "The crystal's structure or ground state is in some doubt; see the notes after the results.", "values": {"filled_shells": {"Yb 5d": {"electrons_per_atom": 2.0, "centre_eV": null, "lower_mark_eV": null, "upper_mark_eV": -1.3}, "Yb 4f": {"electrons_per_atom": 13.1, "centre_eV": -1.41, "lower_mark_eV": -2.2, "upper_mark_eV": -0.4}, "Cl 3p": {"electrons_per_atom": 5.6, "centre_eV": -1.05, "lower_mark_eV": -2.2, "upper_mark_eV": -0.2}}, "shares_within_0.3_eV_of_the_valence_band_top_percent": {"Cl 3p": 83, "Yb 4f": 16, "the rest": 1}, "shares_within_0.3_eV_of_the_conduction_band_bottom_percent": {"Yb 4f": 87, "Cl 3p": 13, "the rest": 1}, "shares_of_the_highest_filled_state_percent": {"Cl 3p": 72, "Yb 4f": 26, "the rest": 2}, "shares_of_the_lowest_empty_state_percent": {"Yb 4f": 89, "Cl 3p": 10, "the rest": 1}}, "structure": {"cell": {"a": 10.636}, "sites": [["Fr", "8c", 0.25, 0.25, 0.25], ["Na", "4a", 0, 0, 0], ["Yb", "4b", 0.5, 0.5, 0.5], ["Cl", "24e", 0.2568, 0, 0]], "relaxed_in": "r²SCAN+rVV10", "starting_structure": "a guess, made by putting other elements into another crystal's structure, with its cell estimated from like compounds, by learned potentials and a fit to DFT's volumes"}, "ground_state": {"method": "r²SCAN+rVV10", "program": "our DFT code", "energy_above_hull_meV_per_atom": 0, "magnetic_order": "antiferromagnetic", "kind_of_order_is_decided_in_this_method": false}, "notes_on_the_results": {"notes": ["Part of Yb 5d lies far down, among the s bands, which pull its lower mark down to −13.3 eV, and can pull its centre too, which comes out at −4.57 eV, so neither is given as a value.", "The remaining notes are on the crystal's structure and ground state.", "The magnetic order is undecided, since the lowest states are too close to rank with confidence. The spins lie 7.5 Å or more apart and hardly couple, so they would be paramagnetic at all but the lowest temperatures.", "A distortion to a lower symmetry strains the crystal by up to 0.5%, which is averaged out in the structure that is given."]}, "run_times": {"this_property": ["Our DFT code, r²SCAN+rVV10 single point with density of states (20 atoms, 5×5×5 k-mesh, 9×9×9 k-mesh for the density of states, spin-polarised): 1.9 min on 16 vCPUs (Intel Xeon)."]}}